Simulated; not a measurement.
{"formula": "Cs3Ag2PbBr9", "space_group": "P-3m1", "property": "plasma frequency and Fermi velocity", "method": {"name": "r²SCAN+rVV10", "program": "The DFT code and BoltzTraP2 26.3.1", "known_error": "In our tests on 28 metals, its plasma frequencies missed the measured ones by 13% in the median and were mostly too high, most of all in the magnets Fe and FeSn, at 1.7 and 2.6 times the measured."}, "notes": ["BoltzTraP2 interpolated the bands from 394 irreducible k-points. The sums over the Fermi surface are at 300 K, without spin–orbit coupling. The plasma frequency is Drude's, unscreened. All electrons are taken to have one mean free path λ, which isn't calculated. Correlations that make electrons heavier are left out."], "caution": "The crystal's structure or ground state is in some doubt; see the notes after the results.", "values": {"plasma_frequency_eV": 1.81, "rms_fermi_velocity_1e5_m_per_s": 3.58, "resistivity_times_mean_free_path_1e-16_ohm_m2": 55.5, "lowest_plasma_frequency_eV": 1.66, "highest_plasma_frequency_eV": 1.88, "resistivity_times_mean_free_path_along_best_axis_1e-16_ohm_m2": 52.1, "resistivity_times_mean_free_path_along_worst_axis_1e-16_ohm_m2": 63.9}, "structure": {"cell": {"a": 7.783, "c": 9.57}, "sites": [["Cs", "1a", 0, 0, 0], ["Cs", "2d", "1/3", "2/3", 0.3233], ["Ag", "2d", "1/3", "2/3", 0.8446], ["Pb", "1b", 0, 0, 0.5], ["Br", "3e", 0.5, 0, 0], ["Br", "6i", 0.1722, 0.8278, 0.6712]], "relaxed_in": "r²SCAN+rVV10", "starting_structure": "a calculated one from the Alexandria database"}, "ground_state": {"method": "r²SCAN+rVV10", "program": "dft", "energy_above_hull_meV_per_atom": 18, "magnetic_order": "none"}, "notes_on_the_results": {"notes": ["The plasma frequency is 1.88 eV in the ab plane and 1.66 along c, with a root mean square of 1.81. On their own k-mesh, these sums have 0.33 states per eV and atom at the Fermi level.", "The resistivity times λ is 52.1 × 10⁻¹⁶ Ω m² in the ab plane and 63.9 along c, with a harmonic mean of 55.5.", "The remaining notes are on the crystal's structure and ground state.", "The ground state's Fermi level lies about 0.9 eV below a gap of about 2.0 eV, with 2 holes between them for every 15 atoms.", "In our runs, under 1% of the halogen-rich crystals that began from a measured structure were metals without moments. So the real crystal may distort, split its valences or take moments, and have a gap, though HSE06 seldom opened one in such a metal's own structure."]}, "run_times": {"this_property": ["r²SCAN+rVV10 single point with band energies, 7 runs (15 atoms, 100 k-points): from 15 s (bands at 24 k-points) to 58 s (bands at 320 k-points) on 16 vCPUs (Intel Xeon), summing to 3.8 min.", "BoltzTraP2, band interpolation and Boltzmann transport, 4 runs (15 atoms, 3 bands): from 2 s (24 irreducible k-points) to 3 s (394 irreducible k-points) on 4 vCPUs (AMD EPYC), summing to 10 s.", "Together these used 61 vCPU-minutes."]}}